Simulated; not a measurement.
{"formula": "Rb2DyErSe4", "space_group": "P2/m", "property": "refractive index and optical absorption", "method": {"name": "r²SCAN+rVV10 by independent particles, moved to HSE06's gap, without excitons, local fields, phonons or spin–orbit coupling", "program": "our DFT code", "known_error": "We have no test with 4f electrons held in the core, and in our tests on 54 other crystals with direct gaps over 1.2 eV, it missed the refractive index measured below the gap by 3% on average."}, "notes": ["The 4f electrons of Dy and Er are held in the core, so every transition from or to them is missing, and the real crystal can absorb light below these onsets.", "The onsets share the error of HSE06's gap. In our tests on six semiconductors with 4f electrons in the core, HSE06's gap was narrower than the measured one, mostly an edge of absorption, by 0.35 eV on average and by up to 0.6.", "The remaining notes are on the crystal's structure and ground state.", "Dy and Er are calculated as trivalent, with their 4f electrons held in the core, so those moments and levels are left out. Their PAW files are pslibrary's, regenerated with an added f projector that was set by agreement with VASP.", "The gap in r²SCAN+rVV10 is usually too narrow, but the 4f levels that are left out, above all Pr's and Tb's, can really lie inside a wide gap, and make the real one narrower still."], "structure": {"cell": {"a": 7.222, "b": 4.17, "c": 8.25, "beta": 106.97}, "sites": [["Rb", "1a", 0, 0, 0], ["Rb", "1e", 0.5, 0.5, 0], ["Dy", "1f", 0, 0.5, 0.5], ["Er", "1g", 0.5, 0, 0.5], ["Se", "2m", 0.2342, 0, 0.6968], ["Se", "2n", 0.2699, 0.5, 0.304]], "relaxed_in": "r²SCAN+rVV10", "starting_structure": "a calculated one from the Alexandria database"}, "values": {"refractive_index_at_long_wavelengths": 2.27, "electronic_permittivity": 5.15, "refractive_index_at_589_nm": 2.41, "refractive_index_at_589_nm_by_polarisation": {"perpendicular to the ab plane": 2.31, "along b": 2.46, "along a": 2.46}, "birefringence_at_long_wavelengths": 0.103, "birefringence_at_589_nm": 0.143, "abbe_number": null, "onset_of_direct_absorption_at_1_per_μm_eV": 3.5, "onset_above_band_gap_eV": 0.79, "onset_of_direct_absorption_at_10_per_μm_eV": 3.58, "direct_absorption_at_589_nm_per_μm": 0, "efficiency_of_an_ideal_solar_cell_0.5_μm_thick_by_direct_absorption_percent": 1.1}, "ground_state": {"method": "r²SCAN+rVV10", "program": "our DFT code", "energy_above_hull_meV_per_atom": 0, "magnetic_order_without_4f_moments": "none"}, "notes_on_the_results": {"notes": ["Every transition is moved up by 0.47 eV, which makes the least direct gap 2.72 eV, as in HSE06. That is also its band gap, to within 0.02 eV.", "The transition across r²SCAN+rVV10's least direct gap, at Γ, is forbidden or nearly so: its Kane energy 2|p|²/m is under 0.01 eV. The first transition at that point whose mean Kane energy is 1 eV or more lies 0.83 eV higher.", "Direct absorption that is under 1 per μm, but can still matter in a thick piece, begins at the least direct gap of 2.72 eV.", "The polarisations' onsets lie close together: their spread, from where one reaches 1 per μm to where all do, is 0.03 eV.", "Up to 10 eV, the mean ε₂, smoothed by 0.1 eV, has peaks of 9.0 at 4.1 eV, 8.0 at 6.5 eV, 7.8 at 7.3 eV and 3.6 at 9.4 eV.", "The mean index rises by 0.1242 from 656 to 486 nm, for an Abbe number of 11.4, which doesn't count, since the crystal absorbs at or near those wavelengths.", "Sunlight (AM1.5G) offers 3.9 mA/cm² above the band gap of 2.71 eV, of which a film 500 nm thick on a mirror, with no reflection at its front, absorbs 0.5. With only the radiative loss of a perfect absorber with that gap, a film's efficiency would be 1.1%."]}, "run_times": {"this_property": ["Our DFT code, HSE06 single point with band energies (8 atoms, 48 k-points, bands at 4 k-points): 2.8 min on 16 vCPUs (Intel Xeon).", "Our DFT code, r²SCAN+rVV10 single point with independent-particle optics (8 atoms, 72 k-points, 36-point k-mesh for the optics, 105 bands, k·p interpolation between the k-points): 2.3 min on 4 vCPUs (Intel Xeon).", "Our DFT code, r²SCAN+rVV10 single point with independent-particle optics (8 atoms, 72 k-points, 1 k-point for the optics, 26 empty bands): 56 s on 4 vCPUs (Intel Xeon).", "Together these used 58 vCPU-minutes."]}}